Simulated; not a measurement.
{"formula": "(NH4)4(CO3)(HCO3)2·H2O", "space_group": "Fmm2", "property": "orbital make-up of the electronic states", "method": {"name": "r²SCAN+rVV10, with Löwdin's projections of the states", "program": "our DFT code", "known_error": "In our tests on 61 crystals, our DFT code and VASP agreed within 0.05 eV on a centre and 1 point on a share nine times in ten, but another choice of orbitals often changes a share by 10 to 60% of itself, and typically moves a centre by 0.1 eV, or by 0.3 for an early metal's d and 0.7 for a metal's p."}, "notes": ["Our DFT code projects the states on free atoms' orbitals, made orthogonal by Löwdin's method, and our own script averages over energy, so counts and shares are approximate.", "A shell's centre is the mean energy of the middle 80% of its filled states, over all its element's atoms, and its marks are the means around their 10% and 90% points. Its count includes its share of the bonds, so a formally empty shell has one too.", "What a shell has below the lowest energy that is counted, as in the 2s bands of N, O and F, is left out, so its count can be short.", "Energies are from the valence-band top, and states are counted down to −12 eV. A shell may have gaps between its marks, so its centre is a mean and needn't be a level. Weight in a distant band can pull a mark far out, and the centre too.", "The shares of the highest filled and the lowest empty state are means over any states that are degenerate with them. Those within 0.3 eV can differ, since a flatter band nearby can outweigh that state.", "The remaining notes are on the crystal's structure and ground state.", "In a crystal of molecules, the gap in r²SCAN+rVV10 was typically 35 to 45% narrower than by G₀W₀ in our tests."], "caution": "Some of these results are doubtful; see the notes after them.", "values": {"filled_shells": {"C 2p": {"electrons_per_atom": 1.4, "centre_eV": -5.66, "lower_mark_eV": -8.0, "upper_mark_eV": -4.9}, "H 1s": {"electrons_per_atom": 0.4, "centre_eV": -7.32, "lower_mark_eV": -8.6, "upper_mark_eV": -5.6}, "O 2p": {"electrons_per_atom": 4.8, "centre_eV": -3.02, "lower_mark_eV": -7.6, "upper_mark_eV": -0.6}, "N 2p": {"electrons_per_atom": 4.2, "centre_eV": -6.99, "lower_mark_eV": -7.9, "upper_mark_eV": -4.5}}, "shares_within_0.3_eV_of_the_valence_band_top_percent": {"O 2p": 95, "N 2p": 3, "H 1s": 1, "the rest": 1}, "shares_within_0.3_eV_of_the_conduction_band_bottom_percent": {"H 1s": 46, "O 2p": 2, "C 2p": 1, "the rest": 51}, "shares_of_the_highest_filled_state_percent": {"O 2p": 95, "N 2p": 3, "the rest": 1}, "shares_of_the_lowest_empty_state_percent": {"H 1s": 48, "O 2p": 1, "the rest": 51}}, "structure": {"cell": {"a": 6.931, "b": 15.744, "c": 10.498}, "sites": [["C", "4a", 0, 0, 0], ["C", "8c", 0, 0.2244, 0.4851], ["H", "8c", 0, 0.0501, 0.455], ["H", "8c", 0, 0.1545, 0.0142], ["H", "16e", 0.163, 0.1696, 0.2842], ["H", "16e", 0.1579, 0.076, 0.2068], ["H", "16e", 0.1655, 0.1452, 0.6739], ["H", "16e", 0.169, 0.0959, 0.8174], ["O", "4a", 0, 0, 0.1228], ["O", "4a", 0, 0, 0.4001], ["O", "8c", 0, 0.0705, 0.9385], ["O", "8c", 0, 0.1518, 0.537], ["O", "8c", 0, 0.2095, 0.0653], ["O", "8c", 0, 0.2387, 0.3668], ["N", "16e", 0.2472, 0.1217, 0.2454]], "relaxed_in": "r²SCAN+rVV10", "starting_structure": "a measured one from the Crystallography Open Database"}, "ground_state": {"method": "r²SCAN+rVV10", "program": "our DFT code", "energy_above_hull_meV_per_atom": 0, "magnetic_order": "none"}, "notes_on_the_results": {"notes": ["The rest of the states lies in shells that aren't named, such as most elements' outer s, or in no orbital, as between the atoms. At the conduction-band bottom it is so large that the named shells are a poor description."]}, "run_times": {"this_property": ["Our DFT code, r²SCAN+rVV10 single point with density of states (37 atoms, 5×5×5 k-mesh, 10×10×10 k-mesh for the density of states): 52 s on 16 vCPUs (AMD EPYC)."]}}